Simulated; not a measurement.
{"reaction": "[TiO(OH)₄]²⁻ + C₄H₆O₅ ⇌ [Ti(C₄H₃O₅)(OH)₃]²⁻ + 2 H₂O", "what": "Exchange of hydroxide, oxide or water for C₄H₆O₅, to give Ti(IV) with 1 × L-malate, at a net charge of −2", "ligand": {"name": "L-malate", "as_a_neutral_molecule": "C₄H₆O₅", "SMILES_without_its_movable_protons,_and_with_its_donors_numbered": "[O-:1][C@@H](CC([O-:4])=[O:5])C([O-:2])=[O:3]"}, "about": "An equilibrium in water at 25 °C and infinite dilution, of the sort that decides what wet etches, cleans and polishes dissolve and keep in solution. A complex here has one central atom, and is given in its lowest form found, with whatever number of bound waters that has. Ions and ligands are crossed to fill series, so many of these species would really precipitate, polymerise or react further, or form too slowly to be seen, and none of that is considered.", "series": ["Exchange of hydroxide, oxide or water for C₄H₆O₅, to give M(IV) with 1 × L-malate, at a net charge of −2", "Exchange of hydroxide, oxide or water for L, with a charge of 0, to give Ti(IV) with 1 × L, at a net charge of −2", "Exchange of hydroxide, oxide or water for C₄H₆O₅, to give Ti(IV) with n × L-malate, at a net charge of −2", "Exchange of hydroxide, oxide or water for C₄H₆O₅, to give Ti(IV) with 1 × L-malate, at a net charge of q"], "method": {"solvent": "There are two models of the water, both inside a continuum. The fuller one gives each solute 12 explicit outer waters, beyond any that are bound to its centre. The other has no outer waters. The continuum has no hydrogen bonds, and hydrates small or highly charged ions too weakly, so without outer waters a reaction that neutralises charge is often too favourable by many powers of ten.", "structures": "The learned potential OrbMol-v2, with a cheap continuum and corrections from DFT, searched the number of bound waters, the donors, the protons' places, the shape and the conformation. The lowest forms were then relaxed in B3LYP-D4 by PySCF, in C-PCM water with SMD's radii, with def2-SVP on H to F, def2-TZVP on heavier atoms (less the main groups' f functions), and diffuse functions on N, chalcogens and halogens. They were ranked by their free energy in ωB97M-V, the main method, less 8 kJ/mol for each bound water, which is our estimate of its gain from outer waters. The lowest was given outer waters, as were any close second and any likely form with one or two more bound waters, which may last only among outer ones. The lowest of those was then taken, by that method and the potential's vibrations, or by DFT's own where those were in doubt. It's used in every method. The model with no outer waters uses the form from which that cluster was begun, which needn't be its own lowest. Except under its clusters, a species is described below as it is with no outer waters.", "outer_waters": "The learned potential searched about 250 arrangements of the outer waters on that form, and B3LYP-D4 relaxed the whole of the likeliest cluster in which the solute keeps its protons and ligands. Its vibrations are from one-sided differences of DFT's forces, less the potential's estimate of their anharmonic error. A solute X has the chemical potential of X(H₂O)₁₂, less that of (H₂O)₁₂ at a twelfth of the liquid's concentration. One minimum so stands for the liquid's many arrangements. Bound waters may come off as it relaxes, which leaves more than 12 outer ones, and those further ones are subtracted at water's own chemical potential. The solute's conformation isn't searched again among the waters, so it may keep an inner hydrogen bond that they would really open. A free ligand, or an ion with only water's ligands, usually has the mean of two or three independent searches. Any CCSD(T) value with outer waters is ωB97M-V's, plus what CCSD(T) changes in the reaction without them, in which each proton is for this counted as H₃O⁺ less H₂O. There is none if a species has another form among the waters.", "free_energies": "All methods share the terms for nuclear motion: a rigid rotor with B3LYP-D4's unscaled harmonic vibrations, from differences of its forces, with Grimme's free-rotor entropy for modes under about 100 cm⁻¹. Small imaginary wavenumbers, which waters' nearly free turns often give, count as real. The terms include the spin's multiplicity and the symmetry number, which for a complex and its clusters is that of its donors on the nearest ideal polyhedron, halved if it's chiral and its ligand isn't. A linear complex has the whole molecule's, if that is larger. Other forms, conformers and orbital degeneracy aren't counted. Solutes are at 1 mol/L, and water is the pure liquid.", "stand_ins": "So it searched again, with a closed-shell element standing in for the centre, for the forms and outer waters of [TiO(OH)₄]²⁻, and for the forms and outer waters of [Ti(C₄H₃O₅)(OH)₃]²⁻. DFT relaxed both results with the real element, and the second was taken if it was clearly lower or a new form.", "energies": "Final energies are single points by PySCF, in the def2-TZVPD basis with density fitting, in SMD's continuum of water at 25 °C, with SMD18's radii for Br and I and at least 2 Å for each metal. Elements past Kr have def2's scalar-relativistic core potentials, and there is no other relativity, no spin–orbit coupling and no counterpoise correction. The second continuum is C-PCM, with 1.2 times the van der Waals radii (1.32 Å for H, and at least 2.4 Å for metals) and no surface tensions. The values in a vacuum are on the same structures. There most ions with two or more negative charges don't bind their last electrons, which only the basis holds in. CCSD(T) is a composite estimate of its basis limit in a vacuum, with ωB97M-V's solvation energy added: Hartree–Fock in quadruple zeta, MP2's correlation extrapolated from triple and quadruple zeta (both by PySCF), and Psi4's DLPNO-CCSD(T) less its local MP2 in triple zeta, with its normal cut-offs, but for a tight one on pairs and looser ones on triples. The bases are jun-cc-pV(n+d)Z for H, B to F and Al to Cl, cc-pwCVnZ for the d block, and aug-cc-pwCVnZ less its highest diffuse shell for the heavier p block, with core potentials from Cu on. The d block's outer cores and the heavier p block's d shells are correlated, and other cores are frozen. On 14 small reactions of ours, the local approximation was 0.014 eV (0.6% of their mean size) from canonical CCSD(T) on average, and at most 0.04 eV (3%), and bound every complex a little too weakly. The local approximation can err more for a metal's oxo ions than for other species. On seven such reactions it was within 0.04 eV of canonical CCSD(T) for four, and off by 1.0, 2.2 and 2.3 powers of ten for the rest, the last being for HMnO₄'s pKa with no outer waters, which it puts at −2.0 against the canonical −4.3 (about 50% off).", "water": "With outer waters, a water molecule's chemical potential is the step from (H₂O)₁₂ to (H₂O)₁₃, by the means of about 16 searches of each. Without them, it's that of one molecule in the continuum, at 55.34 mol/L.", "properties": "Charges, spins and Wiberg's bond orders are of ωB97M-V's orbitals in SMD, in intrinsic atomic orbitals that are built on the free atoms' Hartree–Fock orbitals. The frontier levels are that calculation's too, where the lowest empty one is often a diffuse state, and the dipole is about the centre of mass.", "tests": "Of 464 species that were searched again with twice the starts, 13 came out over 14 kJ/mol lower with outer waters, which is 2.5 powers of ten in a constant, and 13 as much higher. The largest fall was 25 kJ/mol. Of 925 searches of outer waters on ions that had several, 1 ended over 25 kJ/mol above their middle one, or the lower of two. Such a stray is left out, but wouldn't be noticed in a complex with a ligand, which nearly always has only one. In 189 reactions with no outer waters, ωB97M-V/def2-QZVPPD was 2.9 kJ/mol from the main method on average (4.2% of their free energies' mean size). In 189 reactions with no outer waters, ωB97M-V by Psi4 was 0.9 kJ/mol from the main method on average (1.3% of their free energies' mean size).", "runs": "The runs below include those on rival forms, whose warnings needn't apply to the forms that are used."}, "results": [{"model": "with 12 outer waters", "equation": "[TiO(OH)₄]²⁻ + C₄H₆O₅ ⇌ [Ti(C₄H₃O₅)(OH)₃]²⁻ + 2 H₂O", "known_error": "We found too few measured constants of this sort to check it. As a rough guide, this is the check of our binding constants. Against 553 binding constants that were measured, or follow from measured constants, ωB97M-V's values with 12 outer waters were 2.5 powers of ten off on average (50% of their mean size), with a mean error of +1.8.", "scatter": "Independent searches of one solute's outer waters scatter by about 6 kJ/mol, which here is a standard deviation of about 1.4 in the value.", "log₁₀ K of exchange": {"ωB97M-V": 15.6, "PBE0-D3(BJ)": 16.1, "r²SCAN-D4": 14.4}}, {"model": "with no outer waters", "equation": "[TiO(OH)₄]²⁻ + C₄H₆O₅ ⇌ [Ti(C₄H₃O₅)(OH)₃]²⁻ + 2 H₂O", "known_error": "We found too few measured constants of this sort to check it. As a rough guide, this is the check of our binding constants. Against 553 binding constants that were measured, or follow from measured constants, ωB97M-V's values with no outer waters were 9.3 powers of ten off on average (185% of their mean size), with a mean error of +9.3.", "log₁₀ K of exchange": {"ωB97M-V": 24.9, "PBE0-D3(BJ)": 25.9, "r²SCAN-D4": 26.4, "LC-ωPBE-D3(BJ)": 25.6}, "in_another_continuum": {"ωB97M-V in C-PCM": 29.4}}], "free_energy's_parts_kJ_per_mol": {"ωB97M-V energy in a vacuum": -300.7, "ωB97M-V SMD solvation": 166.8, "B3LYP-D4 nuclear motion, with spin and symmetry": -8.3, "total with no outer waters": -142.2, "ωB97M-V change to the model with outer waters": 53.4, "total with 12 outer waters": -88.8}, "species": [{"species": "[TiO(OH)₄]²⁻", "spin": "singlet", "coordination_number": 5, "shape": "distorted square pyramidal", "bonds_to_the_centre": [{"donor": "O", "B3LYP-D4_lengths_Å": [1.699], "ωB97M-V_bond_orders": [1.61]}, {"donor": "OH", "B3LYP-D4_lengths_Å": [1.986, 1.986, 1.986, 1.987], "ωB97M-V_bond_orders": [0.59, 0.59, 0.59, 0.59]}], "ωB97M-V_charges_e": {"Ti": 1.4, "OH, on average": -0.62, "O": -0.92}, "most_positive_proton": {"on": "O", "ωB97M-V_charge_e": 0.368, "B3LYP-D4_bond_length_Å": 0.968}, "ωB97M-V_levels_eV": {"highest filled": -9.568, "lowest empty": 0.931}, "ωB97M-V_dipole_D": 0.62, "ωB97M-V_SMD_solvation_energy_kJ_per_mol": -952.8, "CCSD_T1_diagnostic": 0.0246, "B3LYP-D4_zero_point_energy_kJ_per_mol": 137.0, "symmetry_number": 4, "searched": {"relaxations by the learned potential": 528, "constitutions ranked by DFT": 25, "forms that DFT began to relax": 16}, "other_forms": [{"form": "[Ti(OH)₆]²⁻", "spin": "singlet", "shape": "octahedral", "donors": {"OH": 6}, "free_energy_above_it_with_no_outer_waters_kJ_per_mol": {"ωB97M-V": 21.9, "PBE0-D3(BJ)": 25.0, "r²SCAN-D4": 15.3, "LC-ωPBE-D3(BJ)": 30.5}}, {"form": "[TiO₂(OH)₂]²⁻", "spin": "singlet", "shape": "tetrahedral", "donors": {"OH": 2, "O": 2}, "free_energy_above_it_with_no_outer_waters_kJ_per_mol": {"ωB97M-V": 20.9, "PBE0-D3(BJ)": 13.7, "r²SCAN-D4": 19.2, "LC-ωPBE-D3(BJ)": 15.7}}], "forms_compared_with_outer_waters": {"about": "Each is from its own search, and as DFT left it. Their free energies are by ωB97M-V and the learned potential's vibrations, and are unsure by about 10 kJ/mol. ", "forms": [{"form": "[TiO(OH)₄]²⁻", "spin": "singlet", "shape": "square pyramidal", "donors": {"OH": 4, "O": 1}, "free_energy_kJ_per_mol": 0}, {"form": "[Ti(OH)₆]²⁻", "spin": "singlet", "shape": "octahedral", "donors": {"OH": 6}, "free_energy_kJ_per_mol": 19}]}, "its_clusters_with_outer_waters": [{"hydrogen_bonds_given_to_the_outer_waters": 1, "hydrogen_bonds_taken_from_them": 8, "ωB97M-V_charge_on_them_e": -0.67, "B3LYP-D4_bonds_to_the_centre_Å": {"O": [1.688], "OH": [1.976, 1.983, 1.992, 2.008]}, "ωB97M-V_chemical_potential_less_that_with_no_outer_waters_kJ_per_mol": -42.1}, {"hydrogen_bonds_given_to_the_outer_waters": 4, "hydrogen_bonds_taken_from_them": 10, "ωB97M-V_charge_on_them_e": -0.76, "B3LYP-D4_bonds_to_the_centre_Å": {"O": [1.701], "OH": [1.979, 1.98, 1.982, 1.982]}, "ωB97M-V_chemical_potential_less_that_with_no_outer_waters_kJ_per_mol": -54.4}]}, {"species": "C₄H₆O₅", "spin": "singlet", "the_ligands'_movable_protons_are_on": {"alcohol O": 1, "carboxyl O (like atom 4)": 1, "carboxyl O (like atom 2)": 1}, "most_positive_proton": {"on": "O", "ωB97M-V_charge_e": 0.433, "B3LYP-D4_bond_length_Å": 0.977}, "ωB97M-V_most_negative_donor's_charge_e": -0.63, "ωB97M-V_levels_eV": {"highest filled": -10.602, "lowest empty": 0.84}, "ωB97M-V_dipole_D": 5.03, "ωB97M-V_SMD_solvation_energy_kJ_per_mol": -75.2, "CCSD_T1_diagnostic": 0.0148, "B3LYP-D4_zero_point_energy_kJ_per_mol": 286.2, "symmetry_number": 1, "searched": {"relaxations by the learned potential": 220, "constitutions ranked by DFT": 2, "forms that DFT began to relax": 5}, "its_clusters_with_outer_waters": [{"hydrogen_bonds_given_to_the_outer_waters": 3, "hydrogen_bonds_taken_from_them": 4, "ωB97M-V_charge_on_them_e": 0.13, "ωB97M-V_chemical_potential_less_that_with_no_outer_waters_kJ_per_mol": -12.7}, {"hydrogen_bonds_given_to_the_outer_waters": 2, "hydrogen_bonds_taken_from_them": 4, "ωB97M-V_charge_on_them_e": 0.09, "ωB97M-V_chemical_potential_less_that_with_no_outer_waters_kJ_per_mol": -6.0}, {"hydrogen_bonds_given_to_the_outer_waters": 3, "hydrogen_bonds_taken_from_them": 6, "ωB97M-V_charge_on_them_e": 0.03, "ωB97M-V_chemical_potential_less_that_with_no_outer_waters_kJ_per_mol": -4.9}]}, {"species": "[Ti(C₄H₃O₅)(OH)₃]²⁻", "spin": "singlet", "coordination_number": 6, "shape": "distorted octahedral", "opposite_each_other": ["OH and alcohol O of C₄H₃O₅", "OH and carboxyl O (like atom 2) of C₄H₃O₅", "OH and carboxyl O (like atom 4) of C₄H₃O₅"], "bonds_to_the_centre": [{"donor": "alcohol O of C₄H₃O₅", "B3LYP-D4_lengths_Å": [1.914], "ωB97M-V_bond_orders": [0.74]}, {"donor": "carboxyl O (like atom 2) of C₄H₃O₅", "B3LYP-D4_lengths_Å": [2.161], "ωB97M-V_bond_orders": [0.34]}, {"donor": "carboxyl O (like atom 4) of C₄H₃O₅", "B3LYP-D4_lengths_Å": [2.169], "ωB97M-V_bond_orders": [0.32]}, {"donor": "OH", "B3LYP-D4_lengths_Å": [1.881, 1.887, 1.895], "ωB97M-V_bond_orders": [0.85, 0.83, 0.81]}], "ωB97M-V_charges_e": {"Ti": 1.45, "C₄H₃O₅": -2.06, "OH, on average": -0.46}, "most_positive_proton": {"on": "O", "ωB97M-V_charge_e": 0.393, "B3LYP-D4_bond_length_Å": 0.969}, "ωB97M-V_levels_eV": {"highest filled": -9.321, "lowest empty": 0.876}, "ωB97M-V_dipole_D": 6.14, "ωB97M-V_SMD_solvation_energy_kJ_per_mol": -799.6, "CCSD_T1_diagnostic": 0.0219, "B3LYP-D4_zero_point_energy_kJ_per_mol": 298.8, "symmetry_number": 1, "searched": {"relaxations by the learned potential": 528, "constitutions ranked by DFT": 64, "forms that DFT began to relax": 18}, "other_forms": [{"form": "[Ti(C₄H₃O₅)(OH)₃(H₂O)]²⁻", "spin": "singlet", "shape": "octahedral", "donors": {"alcohol O of C₄H₃O₅": 1, "carboxyl O (like atom 2) of C₄H₃O₅": 1, "OH": 3, "H₂O": 1}, "free_energy_above_it_with_no_outer_waters_kJ_per_mol": {"ωB97M-V": 18.4, "PBE0-D3(BJ)": 16.7, "r²SCAN-D4": 14.0, "LC-ωPBE-D3(BJ)": 21.4}}], "B3LYP-D4_harmonic_wavenumbers_cm⁻¹": "53 73 101 134 140 177 189 206 221 234 246 247 278 284 310 327 374 394 498 509 521 527 548 571 598 608 611 628 700 718 848 878 914 975 1031 1117 1201 1275 1313 1334 1380 1400 1424 1586 1632 3032 3055 3109 3801 3802 3817", "B3LYP-D4_atoms_Å": "Ti 0.000 0.000 0.000; O -1.570 0.754 0.794; C -1.399 1.434 2.006; C -1.410 0.449 3.185; C -0.404 -0.697 3.078; O 0.215 -0.879 1.971; O -0.232 -1.426 4.078; C -0.058 2.187 1.947; O 0.737 1.744 1.042; O 0.202 3.111 2.736; H -2.203 2.174 2.161; H -1.240 0.975 4.137; H -2.412 -0.007 3.253; O -0.259 0.838 -1.664; O 1.851 -0.324 -0.239; O -0.672 -1.684 -0.525; H -1.112 1.271 -1.819; H 2.491 0.249 0.209; H -0.766 -2.350 0.172", "forms_compared_with_outer_waters": {"about": "Each is from its own search, and as DFT left it. Their free energies are by ωB97M-V and the learned potential's vibrations, and are unsure by about 10 kJ/mol. ", "forms": [{"form": "[Ti(C₄H₃O₅)(OH)₃]²⁻", "spin": "singlet", "shape": "octahedral", "donors": {"alcohol O of C₄H₃O₅": 1, "carboxyl O (like atom 4) of C₄H₃O₅": 1, "carboxyl O (like atom 2) of C₄H₃O₅": 1, "OH": 3}, "free_energy_kJ_per_mol": 0}, {"form": "[Ti(C₄H₃O₅)(OH)₃(H₂O)]²⁻", "spin": "singlet", "shape": "octahedral", "donors": {"alcohol O of C₄H₃O₅": 1, "carboxyl O (like atom 2) of C₄H₃O₅": 1, "OH": 3, "H₂O": 1}, "free_energy_kJ_per_mol": 1}]}, "its_clusters_with_outer_waters": [{"hydrogen_bonds_given_to_the_outer_waters": 2, "hydrogen_bonds_taken_from_them": 9, "ωB97M-V_charge_on_them_e": -0.52, "B3LYP-D4_bonds_to_the_centre_Å": {"alcohol O of C₄H₃O₅": [1.944], "carboxyl O (like atom 4) of C₄H₃O₅": [2.157], "carboxyl O (like atom 2) of C₄H₃O₅": [2.176], "OH": [1.851, 1.868, 1.903]}, "ωB97M-V_chemical_potential_less_that_with_no_outer_waters_kJ_per_mol": -20.8}], "the_first_cluster's_B3LYP-D4_atoms_Å": "Ti 0.000 0.000 0.000; O -1.470 0.900 0.898; C -1.236 1.334 2.212; C -1.469 0.192 3.214; C -0.721 -1.091 2.885; O -0.068 -1.184 1.802; O -0.781 -2.045 3.708; C 0.210 1.841 2.291; O 0.966 1.395 1.362; O 0.583 2.604 3.205; H -1.907 2.169 2.473; H -1.204 0.503 4.236; H -2.543 -0.053 3.231; O 0.082 1.182 -1.444; O 1.771 -0.673 -0.185; O -0.939 -1.352 -0.845; H -0.744 1.588 -1.803; H 2.492 -0.220 0.275; H -1.117 -2.248 -0.459; O -3.248 -0.446 -2.033; H -2.400 -0.831 -1.699; H -3.711 -0.205 -1.198; O 2.102 -3.348 0.360; H 1.493 -3.578 1.093; H 1.966 -2.381 0.194; O -1.157 3.460 5.158; H -0.927 4.389 5.301; H -0.546 3.159 4.443; O 0.191 -4.168 2.322; H 0.215 -4.973 2.860; H -0.131 -3.442 2.918; O -1.351 -3.935 -0.006; H -0.705 -4.282 -0.663; H -0.890 -4.060 0.854; O 0.790 -4.586 -1.686; H 1.352 -4.165 -0.984; H 1.076 -5.511 -1.718; O -2.313 2.079 -2.498; H -2.708 1.171 -2.429; H -2.240 2.252 -3.449; O -2.140 -1.778 6.068; H -1.651 -1.878 5.214; H -2.137 -2.664 6.458; O 2.308 2.561 -2.096; H 2.021 3.447 -2.363; H 1.467 2.072 -1.883; O -4.066 0.328 0.511; H -3.109 0.551 0.675; H -4.528 1.179 0.539; O 3.364 2.434 0.489; H 3.090 2.564 -0.447; H 2.564 2.025 0.890; O 2.715 4.322 2.506; H 3.068 3.829 1.735; H 1.985 3.742 2.814"}], "run_times": ["a search by a learned potential (OrbMol-v2, with a cheap continuum), with single points by B3LYP-D4 in C-PCM water in PySCF, 2 runs (3 to 13 atoms): 18 to 83 s each on 8 vCPUs (AMD EPYC).", "relaxation of the likeliest forms by B3LYP-D4 in C-PCM water, in PySCF, 7 runs (13 to 22 atoms): 86 to 800 s each on 8 vCPUs (AMD EPYC).", "a search by a learned potential (OrbMol-v2, with a cheap continuum), with single points and forces by B3LYP-D4 in C-PCM water in PySCF (16 atoms): 226 s on 8 vCPUs (AMD EPYC).", "a search by a learned potential (OrbMol-v2, with a cheap continuum and a closed-shell stand-in for the centre), with single points by B3LYP-D4 in C-PCM water in PySCF (13 atoms): 100 s on 8 vCPUs (Intel Xeon).", "a search by a learned potential (OrbMol-v2, with a cheap continuum and a closed-shell stand-in for the centre), with single points and forces by B3LYP-D4 in C-PCM water in PySCF (16 atoms): 218 s on 8 vCPUs (AMD EPYC).", "relaxation of the likeliest forms by B3LYP-D4 in C-PCM water, in PySCF (3 atoms): 17 s on 4 vCPUs (AMD EPYC).", "vibrations by B3LYP-D4 in C-PCM water, in PySCF, 3 runs (3 to 10 atoms): 5 to 198 s each on 4 vCPUs (AMD EPYC).", "def2-TZVPD single points in PySCF, in four functionals in SMD water, and in ωB97M-V also in C-PCM and a vacuum, 12 runs (3 to 19 atoms): 11 to 1,100 s each on 4 vCPUs (AMD EPYC, Intel Xeon).", "vibrations by B3LYP-D4 in C-PCM water, in PySCF, 4 runs (13 to 22 atoms): 137 to 1,201 s each on 16 vCPUs (AMD EPYC).", "a search for forms with more bound waters by a learned potential (OrbMol-v2, with a cheap continuum), with single points by B3LYP-D4 in C-PCM water in PySCF, 2 runs (16 to 25 atoms): 36 to 85 s each on 8 vCPUs (AMD EPYC, Intel Xeon).", "a search of outer waters by a learned potential (OrbMol-v2, with a cheap continuum), 9 runs (46 to 58 atoms): 556 to 1,487 s each on 32 vCPUs (AMD EPYC, Intel Xeon).", "relaxation with outer waters by B3LYP-D4 in C-PCM water, in PySCF, 13 runs (46 to 55 atoms): 525 to 1,557 s each on 16 vCPUs (AMD EPYC, Intel Xeon).", "a search of outer waters by a learned potential (OrbMol-v2, with a cheap continuum), with a closed-shell stand-in for the centre, 6 runs (46 to 58 atoms): 797 to 1,863 s each on 32 vCPUs (AMD EPYC, Intel Xeon).", "def2-TZVPD single points in PySCF, in three functionals in SMD water, 7 runs (46 to 51 atoms): 683 to 1,039 s each on 16 vCPUs (AMD EPYC, Intel Xeon).", "vibrations with outer waters by B3LYP-D4 in C-PCM water, in PySCF, 13 runs (46 to 55 atoms): 971 to 2,163 s each on 32 vCPUs (AMD EPYC, Intel Xeon).", "a search by a learned potential (OrbMol-v2, with a cheap continuum), with single points by B3LYP-D4 in C-PCM water in PySCF (15 atoms): 135 s on 16 vCPUs (AMD EPYC).", "a search by a learned potential (OrbMol-v2, with a cheap continuum), with single points and forces by B3LYP-D4 in C-PCM water in PySCF (28 atoms): 809 s on 16 vCPUs (AMD EPYC).", "a search by a learned potential (OrbMol-v2, with a cheap continuum and a closed-shell stand-in for the centre), with single points and forces by B3LYP-D4 in C-PCM water in PySCF (28 atoms): 982 s on 16 vCPUs (AMD EPYC).", "def2-TZVPD single points in PySCF, in four functionals in SMD water, and in ωB97M-V also in C-PCM and a vacuum (22 atoms): 720 s on 8 vCPUs (AMD EPYC).", "def2-TZVPD single points in PySCF, in three functionals in SMD water, 2 runs (55 to 58 atoms): 759 to 1,309 s each on 32 vCPUs (AMD EPYC, Intel Xeon).", "relaxation with outer waters by B3LYP-D4 in C-PCM water, in PySCF, 2 runs (58 atoms): 969 to 1,253 s each on 32 vCPUs (AMD EPYC)."]}